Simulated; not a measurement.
{"material": "RhO₂ on AlGaN₂(000-1)", "family": "contacts to nitride semiconductors", "design": {"semiconductor": "AlGaN2", "face": "(000-1)", "contact": "RhO2"}, "name": "RhO₂ on AlGaN₂(000-1)", "semiconductor": "AlGaN2", "semiconductor_face": "(000-1)", "contact": "RhO2", "contact_structure": "relaxed from COD 1538934", "contact_space_group": "P4_2/mnm", "spin": "none, so any magnetic order is left out", "terminating_element": null, "segregated_element": null, "method": "Periodic cells of alternating semiconductor and contact, each with two interfaces and its own orientation of the contact, which takes the strain. The learned potential PET-MAD chose each cell's endings and arrangement. Our DFT code then relaxed all but the semiconductor's middle in r²SCAN (PAW, 480 eV). A barrier joins r²SCAN's Fermi level to the bulk's HSE06 band edges through the electrostatic potential in that middle, with spin–orbit coupling in the valence edge. It is the named face's, and the interface energy is the mean of that face's and the opposite one's. The interface energy is against the bulk semiconductor and the strained contact, whose strain energy is the learned potential's, at the chemical potentials given, which are in the middle of any range that is left free, and against the pure element for any added atoms. That with no reservoir has each cell at the potentials that favour it least, of those that the two crystals allow with the difference between the two mixed elements held as given. A relaxation has settled once its forces are under 0.12 eV/Å and the next step promises under 0.03 eV, or once they are under 0.35 eV/Å and two steps have gained under 0.03 eV.", "check_against_measurements": {"summary": "This method failed its comparison with measurements on such contacts. Against published electron barriers of 13 contacts on GaN and AlN, it was 1.16 eV off (root mean square), though studies of n-type and p-type layers differ by more than that among themselves. Within one study, the difference between two contacts was 1.00 eV off, which is worse than the 0.42 eV of predicting none. AlGaN₂, BN, most compounds and interface energies are unchecked. That comparison came before the search was made to favour stoichiometric faces, and a rerun of most of its cases was still worse than predicting none. The calculated gaps of GaN and AlN are 3.15 and 5.61 eV, against a measured 3.43 (Liu et al., MRS Proceedings) and 6.02 (Physical Review B 82, 075208, 2010). So these values are this method's, and aren't known to be a real contact's.", "properties": {}}, "notes": ["across this face the ordered alloy is a stack of pure planes, and each face is tried with only three of its four endings, so which parent compound's layer the contact meets, and a surplus of up to a plane, needn't be a preference", "on this polar face the barrier is rough, as the potential's slope in the semiconductor's middle is followed in a straight line to the face", "every interface is clean and at 0 K; the search lets the outer 3 to 4 Å of each crystal mix, which for a reactive metal can take up most or all of the contact, as that may be only 11 Å thick", "the search is short and can miss the lowest arrangement, and the barriers have no image lowering or band bending", "the k-mesh is shifted to leave out the zone's centre, so states at a band's very edge aren't sampled; a negative barrier means that the Fermi level lies in the band, and its size is rough", "VASP supplied the band edges' small steps from the k-mesh to the true extrema, and the spin–orbit shift", "the two mixed elements' chemical potentials differ as the energies of formation of AlN and GaN do, or as nearly as the contact allows", "in choosing the cells, any more or less N than a stoichiometric face has was priced at whichever end of the semiconductor's range of chemical potentials favours it least", "AlGaN₂ is an ordered crystal, which stands for the alloy with equal parts", "the search could add or remove outer atoms, so the element that meets the contact needn't be the one that usually ends this face"], "caution": "Some of these results are doubtful; see the notes after them.", "electron_barrier_eV": 4.04, "hole_barrier_eV": 0.14, "hse06_band_gap_eV": 4.18, "interface_energy_J_per_m2": -2.92, "interface_energy_with_no_reservoir_J_per_m2": -1.17, "values_are": "means over the cells", "cells_without_a_result": 0, "barrier_standard_error_eV": 0.19, "barrier_standard_error_is": "from the 0.27 eV by which such a contact's cells usually scatter", "chemical_potentials_against_the_elements_eV": {"Al": -2.6, "Ga": -0.65, "N": -0.65, "Rh": -1.43, "O": -0.71}, "cells": [{"contact_face": "(101)", "contact_strains_percent": [5.2, 0.1], "area_angstrom2": 51.4, "formula": "Al31Ga24N47O41Rh16", "electron_barrier_eV": 4.0, "hole_barrier_eV": 0.18, "interface_energy_J_per_m2": -3.05, "rough_electron_barrier_at_the_opposite_face_eV": 1.99, "k_mesh": [6, 4, 1], "largest_force_eV_per_angstrom": 0.054, "relaxation_settled": true, "thickest_mixed_layer_angstrom": 2.0, "contact_atoms": 57, "contact_atoms_over_3.6_angstrom_from_the_semiconductors": 22, "structure_from_the_learned_potential": {"lattice_angstrom": [[4.718, 2.724, 0.0], [-4.718, 8.172, 0.0], [-0.719, 0.5, 33.442]], "species": ["O", "O", "O", "O", "Rh", "Rh", "Rh", "Rh", "O", "O", "O", "O", "O", "O", "O", "O", "Al", "Al", "Al", "Al", "Al", "Al", "N", "N", "N", "N", "N", "Ga", "Ga", "Ga", "Ga", "Ga", "Ga", "N", "N", "N", "N", "N", "N", "Al", "Al", "Al", "Al", "Al", "Al", "N", "N", "N", "N", "N", "N", "Ga", "Ga", "Ga", "Ga", "Ga", "Ga", "N", "N", "N", "N", "N", "N", "Al", "Al", "Al", "Al", "Al", "Al", "N", "N", "N", "N", "N", "N", "Ga", "Ga", "Ga", "Ga", "Ga", "Ga", "N", "N", "N", "N", "N", "N", "Al", "Al", "Al", "Al", "Al", "Al", "N", "N", "N", "N", "N", "N", "Ga", "Ga", "Ga", "Ga", "Ga", "Ga", "N", "N", "N", "N", "N", "N", "Al", "O", "Al", "O", "O", "Al", "Al", "Al", "Al", "O", "O", "O", "O", "O", "O", "O", "Al", "Rh", "Rh", "Rh", "Rh", "O", "O", "O", "O", "O", "O", "O", "Rh", "Rh", "Rh", "Rh", "O", "O", "O", "O", "O", "O", "O", "O", "Rh", "Rh", "Rh", "Rh", "O", "O", "O", "O"], "cartesian_positions_angstrom": [[-0.59, 7.275, -14.164], [-0.841, 2.288, -14.097], [-3.182, 6.349, -14.104], [1.826, 3.12, -14.058], [0.824, 1.498, -13.428], [-0.314, 9.041, -13.422], [2.008, 4.945, -13.405], [-1.446, 5.751, -13.333], [0.029, 10.757, -12.582], [-2.14, 9.139, -12.51], [0.224, 5.201, -12.52], [-2.134, 4.03, -12.375], [0.052, 8.09, -11.697], [0.175, 2.111, -11.648], [2.255, 4.285, -11.453], [-1.963, 6.49, -11.231], [1.667, 7.838, -11.177], [-1.636, 8.311, -10.958], [-1.316, 3.005, -10.992], [0.068, 0.24, -10.836], [0.716, 5.145, -10.818], [1.584, 2.609, -10.546], [1.708, 6.446, -9.959], [-3.151, 8.928, -9.938], [0.066, 3.728, -9.855], [-0.612, 9.643, -9.806], [3.3, 2.825, -9.708], [1.606, 6.367, -8.068], [-3.155, 9.05, -8.04], [-0.038, 9.169, -8.017], [0.0, 3.626, -7.973], [3.176, 3.551, -7.899], [-1.566, 6.369, -7.561], [1.529, 8.184, -7.341], [3.134, 5.421, -7.329], [0.039, 5.46, -7.287], [-1.562, 8.203, -7.268], [1.554, 2.693, -7.277], [-4.668, 8.179, -7.203], [1.536, 8.159, -5.387], [-1.576, 8.21, -5.36], [3.147, 5.436, -5.417], [0.032, 5.43, -5.369], [0.015, 0.009, -5.356], [1.569, 2.713, -5.396], [0.002, 9.078, -4.797], [-3.138, 9.086, -4.784], [1.58, 6.356, -4.82], [-1.578, 6.351, -4.868], [3.14, 3.632, -4.812], [-0.006, 3.625, -4.819], [0.0, 9.08, -2.846], [-3.145, 9.08, -2.846], [1.573, 6.356, -2.846], [-1.573, 6.356, -2.846], [3.145, 3.632, -2.846], [0.0, 3.632, -2.846], [1.573, 8.172, -2.178], [-1.573, 8.172, -2.178], [3.145, 5.448, -2.178], [0.0, 5.448, -2.178], [0.0, 0.0, -2.178], [1.573, 2.724, -2.178], [1.573, 8.172, -0.286], [-1.573, 8.172, -0.286], [3.145, 5.448, -0.286], [0.0, 5.448, -0.286], [0.0, 0.0, -0.286], [1.573, 2.724, -0.286], [0.0, 9.08, 0.286], [-3.145, 9.08, 0.286], [1.573, 6.356, 0.286], [-1.573, 6.356, 0.286], [3.145, 3.632, 0.286], [0.0, 3.632, 0.286], [0.0, 9.08, 2.252], [-3.145, 9.08, 2.252], [1.573, 6.356, 2.252], [-1.573, 6.356, 2.252], [3.145, 3.632, 2.252], [0.0, 3.632, 2.252], [1.573, 8.172, 2.919], [-1.573, 8.172, 2.919], [3.145, 5.448, 2.919], [0.0, 5.448, 2.919], [0.0, 0.0, 2.919], [1.573, 2.724, 2.919], [1.584, 8.178, 4.832], [-1.567, 8.181, 4.825], [3.141, 5.441, 4.824], [0.014, 5.448, 4.837], [-0.013, -0.004, 4.823], [1.565, 2.722, 4.82], [0.004, 9.089, 5.377], [-3.165, 9.083, 5.371], [1.591, 6.358, 5.375], [-1.554, 6.37, 5.349], [3.128, 3.622, 5.411], [-0.004, 3.612, 5.388], [1.528, 0.902, 7.331], [-0.032, 3.591, 7.369], [-1.53, 6.39, 7.326], [3.107, 3.623, 7.404], [1.624, 6.383, 7.378], [0.03, 9.091, 7.374], [-3.076, 5.496, 7.927], [0.042, 5.42, 7.885], [-1.602, 8.232, 7.925], [4.687, 2.74, 8.047], [1.532, 2.68, 8.086], [3.14, 5.408, 8.096], [0.117, 5.512, 9.761], [0.1, 8.902, 10.024], [-1.518, 8.249, 9.828], [1.486, 6.546, 10.041], [-1.35, 6.507, 10.056], [1.417, 2.582, 9.973], [-0.064, 10.744, 9.952], [-2.977, 5.565, 9.943], [2.971, 5.456, 10.082], [-0.133, 1.732, 10.473], [1.633, 4.23, 10.513], [3.002, 2.047, 10.595], [-0.826, 4.227, 10.488], [-3.132, 8.11, 10.604], [-2.954, 5.535, 11.914], [2.946, 5.644, 12.278], [-1.492, 4.636, 12.092], [-3.147, 7.383, 12.509], [1.513, 4.228, 12.683], [0.012, 2.15, 12.687], [-1.088, 9.639, 12.647], [3.304, 3.273, 13.14], [-0.236, 5.213, 13.133], [1.63, 1.09, 13.182], [-2.909, 6.854, 14.354], [-0.335, 2.651, 14.53], [-0.796, 8.705, 14.305], [1.606, 4.58, 14.54], [-0.245, 4.551, 15.13], [-2.638, 8.648, 15.128], [0.886, 8.017, 15.087], [3.271, 3.855, 15.181], [-0.138, 6.411, 15.761], [2.233, 2.307, 15.825], [-2.171, 4.461, 15.75], [0.228, 0.311, 15.791], [0.36, 8.603, 16.86], [2.782, 4.525, 16.948], [-2.325, 7.828, 16.872], [0.013, 3.824, 16.942], [-1.858, 3.663, 17.591], [-4.184, 7.72, 17.571], [-0.669, 7.04, 17.563], [1.691, 2.976, 17.603], [-1.686, 5.508, 18.338], [0.712, 1.371, 18.274], [1.001, 6.284, 18.288], [3.377, 2.216, 18.284]]}, "structure_relaxed_in_r2scan": {"lattice_angstrom": [[4.718, 2.724, 0.0], [-4.718, 8.172, 0.0], [-0.726, 0.523, 33.438]], "species": ["O", "O", "O", "O", "Rh", "Rh", "Rh", "Rh", "O", "O", "O", "O", "O", "O", "O", "O", "Al", "Al", "Al", "Al", "Al", "Al", "N", "N", "N", "N", "N", "Ga", "Ga", "Ga", "Ga", "Ga", "Ga", "N", "N", "N", "N", "N", "N", "Al", "Al", "Al", "Al", "Al", "Al", "N", "N", "N", "N", "N", "N", "Ga", "Ga", "Ga", "Ga", "Ga", "Ga", "N", "N", "N", "N", "N", "N", "Al", "Al", "Al", "Al", "Al", "Al", "N", "N", "N", "N", "N", "N", "Ga", "Ga", "Ga", "Ga", "Ga", "Ga", "N", "N", "N", "N", "N", "N", "Al", "Al", "Al", "Al", "Al", "Al", "N", "N", "N", "N", "N", "N", "Ga", "Ga", "Ga", "Ga", "Ga", "Ga", "N", "N", "N", "N", "N", "N", "Al", "O", "Al", "O", "O", "Al", "Al", "Al", "Al", "O", "O", "O", "O", "O", "O", "O", "Al", "Rh", "Rh", "Rh", "Rh", "O", "O", "O", "O", "O", "O", "O", "Rh", "Rh", "Rh", "Rh", "O", "O", "O", "O", "O", "O", "O", "O", "Rh", "Rh", "Rh", "Rh", "O", "O", "O", "O"], "cartesian_positions_angstrom": [[-0.591, 7.294, -14.173], [-0.847, 2.216, -14.127], [-3.165, 6.328, -14.118], [1.76, 3.157, -14.098], [0.841, 1.506, -13.418], [-0.302, 9.056, -13.42], [2.02, 4.957, -13.397], [-1.432, 5.757, -13.331], [0.058, 10.765, -12.577], [-2.121, 9.169, -12.513], [0.239, 5.204, -12.518], [-2.119, 4.037, -12.37], [0.051, 8.081, -11.705], [0.18, 2.124, -11.65], [2.254, 4.284, -11.456], [-1.964, 6.496, -11.244], [1.668, 7.836, -11.174], [-1.625, 8.331, -10.949], [-1.313, 2.999, -10.975], [0.073, 0.239, -10.825], [0.723, 5.138, -10.809], [1.595, 2.61, -10.537], [1.723, 6.44, -9.954], [-3.145, 8.942, -9.94], [0.073, 3.725, -9.848], [-0.586, 9.647, -9.824], [3.306, 2.848, -9.714], [1.608, 6.368, -8.052], [-3.154, 9.051, -8.034], [-0.04, 9.173, -8.022], [0.001, 3.625, -7.959], [3.176, 3.551, -7.898], [-1.568, 6.372, -7.558], [1.527, 8.186, -7.344], [3.136, 5.421, -7.325], [0.038, 5.461, -7.29], [-1.56, 8.207, -7.271], [1.555, 2.693, -7.272], [-4.67, 8.178, -7.202], [1.533, 8.161, -5.389], [-1.578, 8.211, -5.362], [3.146, 5.435, -5.414], [0.03, 5.432, -5.371], [0.014, 0.009, -5.356], [1.568, 2.714, -5.392], [-0.001, 9.08, -4.798], [-3.139, 9.086, -4.786], [1.579, 6.358, -4.823], [-1.579, 6.352, -4.867], [3.14, 3.632, -4.811], [-0.006, 3.628, -4.82], [0.0, 9.08, -2.846], [-3.145, 9.08, -2.846], [1.573, 6.356, -2.846], [-1.573, 6.356, -2.846], [3.145, 3.632, -2.846], [0.0, 3.632, -2.846], [1.573, 8.172, -2.178], [-1.573, 8.172, -2.178], [3.145, 5.448, -2.178], [0.0, 5.448, -2.178], [0.0, 0.0, -2.178], [1.573, 2.724, -2.178], [1.573, 8.172, -0.286], [-1.573, 8.172, -0.286], [3.145, 5.448, -0.286], [0.0, 5.448, -0.286], [0.0, 0.0, -0.286], [1.573, 2.724, -0.286], [0.0, 9.08, 0.286], [-3.145, 9.08, 0.286], [1.573, 6.356, 0.286], [-1.573, 6.356, 0.286], [3.145, 3.632, 0.286], [0.0, 3.632, 0.286], [0.0, 9.08, 2.252], [-3.145, 9.08, 2.252], [1.573, 6.356, 2.252], [-1.573, 6.356, 2.252], [3.145, 3.632, 2.252], [0.0, 3.632, 2.252], [1.573, 8.172, 2.919], [-1.573, 8.172, 2.919], [3.145, 5.448, 2.919], [0.0, 5.448, 2.919], [0.0, 0.0, 2.919], [1.573, 2.724, 2.919], [1.582, 8.174, 4.822], [-1.57, 8.176, 4.818], [3.14, 5.438, 4.821], [0.011, 5.444, 4.832], [-0.014, -0.003, 4.818], [1.563, 2.719, 4.818], [0.004, 9.087, 5.371], [-3.163, 9.079, 5.371], [1.589, 6.356, 5.377], [-1.558, 6.365, 5.349], [3.127, 3.621, 5.413], [-0.006, 3.609, 5.391], [1.531, 0.894, 7.325], [-0.035, 3.586, 7.365], [-1.538, 6.377, 7.315], [3.106, 3.62, 7.398], [1.615, 6.376, 7.365], [0.029, 9.086, 7.348], [-3.087, 5.49, 7.95], [0.036, 5.415, 7.9], [-1.594, 8.219, 7.929], [4.688, 2.727, 8.044], [1.533, 2.673, 8.082], [3.132, 5.407, 8.099], [0.103, 5.503, 9.764], [0.091, 8.896, 10.085], [-1.508, 8.227, 9.807], [1.459, 6.544, 10.083], [-1.366, 6.495, 10.091], [1.416, 2.58, 9.95], [-0.068, 10.745, 9.93], [-2.989, 5.551, 9.92], [2.95, 5.456, 10.058], [-0.134, 1.735, 10.48], [1.61, 4.228, 10.51], [3.009, 2.079, 10.599], [-0.846, 4.22, 10.491], [-3.13, 8.13, 10.585], [-2.972, 5.543, 11.955], [2.916, 5.622, 12.247], [-1.516, 4.63, 12.084], [-3.148, 7.404, 12.482], [1.489, 4.256, 12.685], [0.016, 2.163, 12.638], [-1.054, 9.675, 12.586], [3.323, 3.296, 13.172], [-0.262, 5.231, 13.129], [1.647, 1.115, 13.153], [-2.922, 6.9, 14.334], [-0.365, 2.684, 14.485], [-0.781, 8.738, 14.279], [1.608, 4.556, 14.53], [-0.242, 4.573, 15.136], [-2.606, 8.677, 15.103], [0.888, 8.056, 15.082], [3.295, 3.888, 15.177], [-0.078, 6.416, 15.787], [2.315, 2.321, 15.85], [-2.145, 4.539, 15.796], [0.268, 0.404, 15.808], [0.316, 8.659, 16.828], [2.745, 4.574, 16.923], [-2.318, 7.803, 16.835], [0.007, 3.793, 16.915], [-1.844, 3.7, 17.598], [-4.16, 7.763, 17.569], [-0.65, 7.076, 17.561], [1.714, 3.007, 17.601], [-1.613, 5.529, 18.365], [0.794, 1.395, 18.3], [1.033, 6.366, 18.309], [3.415, 2.31, 18.308]]}}, {"contact_face": "(101)", "contact_strains_percent": [5.2, 0.1], "area_angstrom2": 51.4, "formula": "Al31Ga24N47O40Rh16", "electron_barrier_eV": 4.09, "hole_barrier_eV": 0.1, "interface_energy_J_per_m2": -2.79, "rough_electron_barrier_at_the_opposite_face_eV": 1.93, "k_mesh": [6, 4, 1], "largest_force_eV_per_angstrom": 0.182, "relaxation_settled": true, "thickest_mixed_layer_angstrom": 3.1, "contact_atoms": 56, "contact_atoms_over_3.6_angstrom_from_the_semiconductors": 23, "structure_from_the_learned_potential": {"lattice_angstrom": [[4.718, 2.724, 0.0], [-4.718, 8.172, 0.0], [2.468, 0.552, 33.339]], "species": ["O", "O", "O", "O", "Rh", "Rh", "Rh", "Rh", "Al", "O", "O", "O", "O", "O", "O", "Al", "Al", "O", "Al", "Al", "Al", "Al", "N", "N", "N", "N", "N", "Ga", "Ga", "Ga", "Ga", "Ga", "Ga", "N", "N", "N", "N", "N", "N", "Al", "Al", "Al", "Al", "Al", "Al", "N", "N", "N", "N", "N", "N", "Ga", "Ga", "Ga", "Ga", "Ga", "Ga", "N", "N", "N", "N", "N", "N", "Al", "Al", "Al", "Al", "Al", "Al", "N", "N", "N", "N", "N", "N", "Ga", "Ga", "Ga", "Ga", "Ga", "Ga", "N", "N", "N", "N", "N", "N", "Al", "Al", "Al", "Al", "Al", "Al", "N", "N", "N", "N", "N", "N", "Ga", "Ga", "Ga", "Ga", "Ga", "Ga", "N", "N", "N", "N", "N", "N", "Al", "Al", "Al", "O", "Al", "O", "O", "Al", "O", "O", "Al", "O", "O", "O", "O", "O", "Rh", "Rh", "Rh", "Rh", "O", "O", "O", "O", "O", "O", "O", "Rh", "Rh", "Rh", "Rh", "O", "O", "O", "O", "O", "O", "O", "O", "Rh", "Rh", "Rh", "Rh", "O", "O", "O", "O"], "cartesian_positions_angstrom": [[1.419, 2.818, -14.08], [1.576, 7.998, -14.101], [-0.942, 6.974, -14.124], [4.071, 4.042, -14.013], [2.233, 4.453, -13.276], [-1.422, 5.345, -13.292], [-0.119, 8.515, -13.275], [1.228, 0.867, -13.275], [-0.175, 3.048, -13.224], [0.396, 4.786, -12.427], [-1.764, 8.891, -12.296], [-1.724, 3.365, -12.299], [-4.074, 7.451, -12.227], [0.561, 2.083, -11.834], [0.178, 7.384, -11.606], [-1.479, 8.208, -10.635], [0.141, 5.533, -10.744], [-1.671, 6.289, -10.143], [-4.626, 8.141, -10.597], [1.372, 8.1, -10.422], [-1.515, 2.824, -10.524], [1.491, 2.631, -10.4], [3.134, 3.631, -10.162], [0.005, 3.743, -9.882], [1.622, 6.33, -9.835], [-3.08, 8.983, -9.844], [-0.037, 9.142, -9.779], [-0.002, 3.655, -7.963], [3.154, 3.633, -8.035], [1.586, 6.33, -7.927], [-3.14, 9.051, -7.941], [-0.024, 9.114, -7.894], [-1.578, 6.348, -7.83], [1.589, 2.731, -7.324], [-1.557, 2.702, -7.294], [1.569, 8.168, -7.283], [-0.006, 5.459, -7.268], [-0.022, 0.03, -7.265], [-1.571, 8.15, -7.252], [1.57, 8.167, -5.371], [-1.576, 8.172, -5.357], [3.155, 5.436, -5.395], [0.004, 5.442, -5.365], [-0.009, 0.015, -5.378], [1.582, 2.729, -5.411], [0.001, 9.083, -4.814], [-3.146, 9.086, -4.815], [1.578, 6.351, -4.817], [-1.574, 6.35, -4.809], [3.139, 3.632, -4.805], [0.004, 3.626, -4.821], [0.0, 9.08, -2.846], [-3.145, 9.08, -2.846], [1.573, 6.356, -2.846], [-1.573, 6.356, -2.846], [3.145, 3.632, -2.846], [0.0, 3.632, -2.846], [1.573, 8.172, -2.178], [-1.573, 8.172, -2.178], [3.145, 5.448, -2.178], [0.0, 5.448, -2.178], [0.0, 0.0, -2.178], [1.573, 2.724, -2.178], [1.573, 8.172, -0.286], [-1.573, 8.172, -0.286], [3.145, 5.448, -0.286], [0.0, 5.448, -0.286], [0.0, 0.0, -0.286], [1.573, 2.724, -0.286], [0.0, 9.08, 0.286], [-3.145, 9.08, 0.286], [1.573, 6.356, 0.286], [-1.573, 6.356, 0.286], [3.145, 3.632, 0.286], [0.0, 3.632, 0.286], [0.0, 9.08, 2.252], [-3.145, 9.08, 2.252], [1.573, 6.356, 2.252], [-1.573, 6.356, 2.252], [3.145, 3.632, 2.252], [0.0, 3.632, 2.252], [1.573, 8.172, 2.919], [-1.573, 8.172, 2.919], [3.145, 5.448, 2.919], [0.0, 5.448, 2.919], [0.0, 0.0, 2.919], [1.573, 2.724, 2.919], [1.571, 8.172, 4.825], [-1.576, 8.176, 4.842], [3.142, 5.437, 4.817], [-0.008, 5.455, 4.826], [0.008, 0.001, 4.836], [1.588, 2.724, 4.834], [0.004, 9.076, 5.38], [-3.147, 9.087, 5.385], [1.574, 6.352, 5.374], [-1.583, 6.354, 5.39], [3.16, 3.635, 5.397], [-0.006, 3.63, 5.335], [-0.013, 3.63, 7.277], [0.013, 9.066, 7.378], [-1.621, 6.363, 7.387], [1.577, 6.363, 7.35], [1.566, 0.924, 7.396], [3.211, 3.63, 7.417], [1.551, 8.134, 8.067], [-0.005, 5.413, 7.922], [-1.578, 8.192, 7.973], [-4.67, 8.124, 8.05], [1.558, 2.797, 7.926], [-1.557, 2.759, 8.018], [-0.083, 5.44, 9.776], [-1.677, 8.182, 9.924], [1.699, 2.841, 9.81], [3.278, 3.617, 10.05], [3.198, 5.44, 9.937], [1.637, 1.146, 10.08], [-0.2, 7.14, 10.068], [-4.5, 8.167, 10.13], [-1.608, 4.663, 10.287], [-2.937, 7.013, 10.395], [1.37, 8.063, 10.117], [1.492, 5.247, 10.555], [0.122, 3.03, 10.646], [-0.644, 9.403, 10.792], [-0.065, 0.556, 12.042], [1.374, 7.575, 11.988], [-1.435, 5.29, 12.374], [1.167, 5.758, 12.562], [0.309, 2.342, 12.593], [-0.824, 9.851, 12.746], [-1.272, 3.437, 13.066], [1.276, 3.942, 13.208], [-1.166, 8.118, 13.271], [1.058, 6.511, 14.338], [3.459, 2.536, 14.382], [-1.538, 5.729, 14.241], [0.789, 1.688, 14.365], [-0.611, 7.34, 14.977], [1.764, 3.267, 15.054], [-4.193, 8.039, 15.092], [-1.765, 3.956, 15.05], [-2.305, 8.05, 15.796], [0.073, 3.978, 15.812], [0.375, 8.922, 15.709], [2.72, 4.861, 15.758], [-2.07, 4.859, 16.759], [0.297, 0.722, 16.83], [0.039, 6.622, 16.751], [2.353, 2.576, 16.8], [0.924, 8.231, 17.49], [3.336, 4.159, 17.485], [-2.573, 8.926, 17.547], [-0.275, 4.836, 17.581], [-0.754, 8.765, 18.309], [1.593, 4.571, 18.596], [-2.958, 7.164, 18.351], [-0.686, 3.059, 18.376]]}, "structure_relaxed_in_r2scan": {"lattice_angstrom": [[4.718, 2.724, 0.0], [-4.718, 8.172, 0.0], [2.509, 0.584, 33.287]], "species": ["O", "O", "O", "O", "Rh", "Rh", "Rh", "Rh", "Al", "O", "O", "O", "O", "O", "O", "Al", "Al", "O", "Al", "Al", "Al", "Al", "N", "N", "N", "N", "N", "Ga", "Ga", "Ga", "Ga", "Ga", "Ga", "N", "N", "N", "N", "N", "N", "Al", "Al", "Al", "Al", "Al", "Al", "N", "N", "N", "N", "N", "N", "Ga", "Ga", "Ga", "Ga", "Ga", "Ga", "N", "N", "N", "N", "N", "N", "Al", "Al", "Al", "Al", "Al", "Al", "N", "N", "N", "N", "N", "N", "Ga", "Ga", "Ga", "Ga", "Ga", "Ga", "N", "N", "N", "N", "N", "N", "Al", "Al", "Al", "Al", "Al", "Al", "N", "N", "N", "N", "N", "N", "Ga", "Ga", "Ga", "Ga", "Ga", "Ga", "N", "N", "N", "N", "N", "N", "Al", "Al", "Al", "O", "Al", "O", "O", "Al", "O", "O", "Al", "O", "O", "O", "O", "O", "Rh", "Rh", "Rh", "Rh", "O", "O", "O", "O", "O", "O", "O", "Rh", "Rh", "Rh", "Rh", "O", "O", "O", "O", "O", "O", "O", "O", "Rh", "Rh", "Rh", "Rh", "O", "O", "O", "O"], "cartesian_positions_angstrom": [[1.423, 2.788, -14.058], [1.533, 7.914, -14.073], [-1.136, 7.025, -14.014], [4.057, 4.024, -14.008], [2.228, 4.422, -13.258], [-1.453, 5.311, -13.284], [-0.134, 8.511, -13.254], [1.214, 0.852, -13.253], [-0.183, 3.032, -13.221], [0.384, 4.778, -12.421], [-1.772, 8.933, -12.274], [-1.724, 3.326, -12.295], [-4.068, 7.445, -12.206], [0.567, 2.079, -11.829], [0.137, 7.376, -11.577], [-1.475, 8.21, -10.628], [0.134, 5.539, -10.75], [-1.677, 6.296, -10.082], [-4.622, 8.132, -10.573], [1.372, 8.097, -10.426], [-1.515, 2.814, -10.512], [1.495, 2.631, -10.395], [3.142, 3.627, -10.134], [0.005, 3.744, -9.88], [1.625, 6.329, -9.838], [-3.078, 8.987, -9.835], [-0.031, 9.139, -9.769], [-0.004, 3.659, -7.957], [3.153, 3.632, -8.019], [1.583, 6.331, -7.923], [-3.139, 9.05, -7.929], [-0.023, 9.11, -7.882], [-1.582, 6.35, -7.845], [1.586, 2.732, -7.322], [-1.558, 2.704, -7.294], [1.571, 8.166, -7.282], [-0.01, 5.463, -7.271], [-0.022, 0.029, -7.26], [-1.572, 8.149, -7.25], [1.57, 8.168, -5.368], [-1.576, 8.169, -5.354], [3.153, 5.437, -5.39], [0.0, 5.445, -5.365], [-0.01, 0.015, -5.371], [1.579, 2.73, -5.405], [0.0, 9.084, -4.818], [-3.146, 9.087, -4.819], [1.577, 6.352, -4.822], [-1.575, 6.351, -4.81], [3.139, 3.633, -4.809], [0.003, 3.629, -4.826], [0.0, 9.08, -2.846], [-3.145, 9.08, -2.846], [1.573, 6.356, -2.846], [-1.573, 6.356, -2.846], [3.145, 3.632, -2.846], [0.0, 3.632, -2.846], [1.573, 8.172, -2.178], [-1.573, 8.172, -2.178], [3.145, 5.448, -2.178], [0.0, 5.448, -2.178], [0.0, 0.0, -2.178], [1.573, 2.724, -2.178], [1.573, 8.172, -0.286], [-1.573, 8.172, -0.286], [3.145, 5.448, -0.286], [0.0, 5.448, -0.286], [0.0, 0.0, -0.286], [1.573, 2.724, -0.286], [0.0, 9.08, 0.286], [-3.145, 9.08, 0.286], [1.573, 6.356, 0.286], [-1.573, 6.356, 0.286], [3.145, 3.632, 0.286], [0.0, 3.632, 0.286], [0.0, 9.08, 2.252], [-3.145, 9.08, 2.252], [1.573, 6.356, 2.252], [-1.573, 6.356, 2.252], [3.145, 3.632, 2.252], [0.0, 3.632, 2.252], [1.573, 8.172, 2.919], [-1.573, 8.172, 2.919], [3.145, 5.448, 2.919], [0.0, 5.448, 2.919], [0.0, 0.0, 2.919], [1.573, 2.724, 2.919], [1.568, 8.174, 4.82], [-1.576, 8.174, 4.833], [3.141, 5.44, 4.809], [-0.01, 5.456, 4.82], [0.005, -0.001, 4.824], [1.584, 2.725, 4.822], [0.001, 9.078, 5.39], [-3.149, 9.087, 5.381], [1.572, 6.354, 5.378], [-1.585, 6.355, 5.4], [3.16, 3.636, 5.392], [-0.006, 3.631, 5.338], [-0.012, 3.632, 7.272], [0.003, 9.07, 7.377], [-1.626, 6.362, 7.386], [1.571, 6.368, 7.343], [1.56, 0.918, 7.364], [3.208, 3.634, 7.384], [1.543, 8.137, 8.085], [-0.005, 5.414, 7.937], [-1.594, 8.195, 7.995], [-4.676, 8.138, 8.068], [1.566, 2.785, 7.926], [-1.56, 2.756, 8.014], [-0.082, 5.444, 9.778], [-1.7, 8.179, 9.919], [1.699, 2.831, 9.786], [3.262, 3.636, 10.033], [3.198, 5.456, 9.915], [1.617, 1.156, 10.171], [-0.223, 7.145, 10.083], [-4.513, 8.17, 10.092], [-1.616, 4.688, 10.296], [-2.956, 7.014, 10.406], [1.356, 8.066, 10.08], [1.502, 5.302, 10.571], [0.123, 3.078, 10.612], [-0.659, 9.411, 10.778], [-0.194, 0.588, 12.015], [1.37, 7.597, 11.986], [-1.438, 5.284, 12.359], [1.167, 5.784, 12.544], [0.353, 2.361, 12.539], [-0.848, 9.874, 12.697], [-1.267, 3.413, 13.067], [1.28, 3.971, 13.194], [-1.067, 8.169, 13.299], [1.087, 6.552, 14.321], [3.482, 2.576, 14.343], [-1.502, 5.724, 14.244], [0.876, 1.681, 14.288], [-0.594, 7.342, 14.983], [1.771, 3.282, 15.029], [-4.174, 8.07, 15.053], [-1.756, 3.951, 15.045], [-2.286, 8.047, 15.766], [0.087, 3.965, 15.799], [0.369, 8.947, 15.708], [2.722, 4.864, 15.745], [-2.083, 4.814, 16.78], [0.336, 0.83, 16.752], [0.028, 6.631, 16.736], [2.428, 2.57, 16.739], [0.928, 8.262, 17.478], [3.357, 4.154, 17.464], [-2.556, 8.94, 17.512], [-0.262, 4.827, 17.557], [-0.748, 8.807, 18.264], [1.629, 4.551, 18.55], [-2.937, 7.18, 18.31], [-0.632, 3.044, 18.339]]}}], "notes_on_the_results": {"notes": ["at hole barriers under 0.60 eV the Fermi level is inside r²SCAN's own valence band, whose holes may hold the barrier up", "in all of its cells the two crystals have mixed, so the interface isn't abrupt: the barrier there is that of the mixed layer found, and not of the contact's own crystal and face, and the interface energy includes the heat of that reaction, as far as this thin cell and short search let it go", "the search could add or remove atoms at the chemical potentials given, as if from a reservoir, and the interface energy includes what that gained; had the two crystals been their only source, with pure elements left over or the alloy's proportions shifted, the same cells would give −1.17 J/m², or less if those elements reacted in turn"]}, "run_times": ["structure search with the learned potential PET-MAD, 3 runs (158 to 223 atoms): 714 to 1,798 s each on 16 vCPUs (AMD EPYC, Intel Xeon).", "r²SCAN relaxation in our DFT code, 2 runs (158 to 159 atoms): 412 to 421 s each on 16 vCPUs (AMD EPYC).", "r²SCAN single point in our DFT code (159 atoms): 860 s on 16 vCPUs (AMD EPYC).", "r²SCAN single point in our DFT code (158 atoms): 184 s on 16 vCPUs (AMD EPYC)."]}